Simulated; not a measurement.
{"formula": "NbBe12", "space_group": "I4/mmm", "property": "surface energy and work function", "of": {"face": "(1 0 1)", "terminations": ["half a plane of Be, with Be at 0.25 Å and 4 Be at 0.79 Å beneath it as cut", "half a plane of Be, with NbBe4 at 1.03 Å beneath it as cut"]}, "method": {"name": "r²SCAN on a slab", "program": "dft", "known_error": "In our r²SCAN tests, work functions were 0.2 eV too low on average and up to 0.7 (37 faces of 16 crystals), and five elements' mean surface energies within 21% of measurement; compounds' are untested."}, "notes": ["The surface stress is rough: in our test on one face of a metal, it went from 0.8 to 1.9 N/m with the mesh and the thickness.", "The cut leaves half of one plane on each side, and a face that ends in a whole plane can have very different values.", "The cut breaks 64.6 Be–Be (2.09 to 2.60 Å) and 22.6 Nb–Be (2.58 to 2.80 Å) bonds per nm², for the two new faces together.", "The slab's two sides differ, so its energy and stress are their means, and any pair of numbers is in the order of the terminations.", "The slab is bare and stoichiometric. A learned potential (PET-OMat) chose its cut and starting positions, from which r²SCAN relaxed it, with its middle held. A reconstruction may have been missed, and no other thickness was tried."], "structure": {"cell": {"a": 7.331, "c": 4.189}, "sites": [["Nb", "2a", 0, 0, 0], ["Be", "8f", 0.25, 0.25, 0.25], ["Be", "8i", 0.3522, 0, 0], ["Be", "8j", 0.2828, 0.5, 0]], "relaxed_in": "r²SCAN", "starting_structure": "a calculated one from the Materials Project", "slab": {"atoms": 78, "thickness_A": 10.9, "surface_cell": {"a": 5.59, "b": 11.18, "gamma": 98.1}}}, "values": {"mean_surface_energy_J_per_m2": 2.47, "work_function_eV": [4.76, 4.65], "mean_tensile_surface_stress_averaged_over_directions_N_per_m": 1.5, "outer_atoms_move_out_from_slab_middle_A": [{"Be": -0.18}, {"Be": -0.17}]}, "ground_state": {"method": "r²SCAN", "program": "dft", "energy_above_hull_meV_per_atom": 0, "magnetic_order": "none"}, "notes_on_the_results": {"notes": ["Another cut of this face gives 2.39 J/m², as the mean of its two sides."]}, "run_times": {"this_property": ["The learned potential PET-OMat, first guess at the structure, which DFT may not use (13 atoms): 22 s on 4 vCPUs (Intel Xeon).", "The learned potential PET-OMat, screening and relaxations of candidate slabs, 3 runs (at most 112 atoms): from 63 s (1 face) to 3.1 min (12 faces) on 16 vCPUs (Intel Xeon), summing to 5.3 min.", "r²SCAN relaxation in a fixed cell, 5 runs (cell with vacuum): from 22 s (26 atoms, 81 k-points, 5 steps) to 2.1 min (78 atoms, 28 k-points, 6 steps) on 16 vCPUs, summing to 3.7 min.", "r²SCAN single point, 10 runs: from 10 s (13 atoms, 13×13×13 k-mesh) to 82 s (78 atoms, 50 k-points, cell with vacuum) on 16 vCPUs, summing to 6.4 min.", "Together these used 4.1 vCPU-hours.", "These runs were for 5 cuts of its faces together."]}}